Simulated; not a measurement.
{"formula": "Sc6Ag5In", "space_group": "Cmmm", "property": "electric field gradients and quadrupole couplings", "method": {"name": "r²SCAN", "program": "dft", "known_error": "In our tests on 74 crystals, 83 quadrupole couplings of various elements lay typically 10% from the measured ones, and within 25% four times in five, though small ones can be far off."}, "notes": ["The gradients are for atoms at rest. Vzz is the tensor's principal value of largest size. A coupling is the size of eQVzz/h, for the isotope's tabulated quadrupole moment Q (Stone, IAEA, INDC(NDS)-0833, 2021). A site's number counts its element's sites in the structure's order.", "Spin–orbit coupling is left out, which can move the gradients at and beside In. In our tests it moved some heavy elements' by next to nothing, and Bi's in Bi₂Se₃ by over half."], "values": {"sites": {"Sc1": {"Vzz_1e21_V_per_m2": 0.24, "asymmetry": 0.15, "isotope": "45Sc", "quadrupole_coupling_size_MHz": 1.28, "highest_NQR_line_MHz": 0.274}, "Sc2": {"Vzz_1e21_V_per_m2": 0.4, "asymmetry": 0.63, "isotope": "45Sc", "quadrupole_coupling_size_MHz": 2.11, "highest_NQR_line_MHz": 0.433}, "Ag1": {"Vzz_1e21_V_per_m2": -1.67, "asymmetry": 0.4}, "Ag2": {"Vzz_1e21_V_per_m2": null}, "Ag3": {"Vzz_1e21_V_per_m2": -1.4, "asymmetry": 0.01}, "In": {"Vzz_1e21_V_per_m2": -1.93, "asymmetry": 0.35, "Vzz_axis": "along c", "isotope": "115In", "quadrupole_coupling_size_MHz": 36.0, "highest_NQR_line_MHz": 5.93}}}, "structure": {"cell": {"a": 4.841, "b": 14.541, "c": 6.945}, "sites": [["Sc", "4k", 0, 0, 0.2405], ["Sc", "8n", 0, 0.33, 0.246], ["Ag", "2b", 0.5, 0, 0], ["Ag", "4i", 0, 0.1659, 0], ["Ag", "4j", 0, 0.1627, 0.5], ["In", "2c", 0.5, 0, 0.5]], "relaxed_in": "r²SCAN", "starting_structure": "a calculated one from the Alexandria database"}, "ground_state": {"method": "r²SCAN", "program": "dft", "energy_above_hull_meV_per_atom": 8, "magnetic_order": "none"}, "notes_on_the_results": {"notes": ["In 10²¹ V/m², Vzz comes out as −0.43 (asymmetry 0.14) at Ag2. That isn't given as a value, since it changes much with the k-points.", "By Löwdin's projections, In's p orbital along the axis of Vzz holds 1.06 electrons, and the two across it 1.07 each on average. These counts move charge from anions to cations, so they compare only between sites with like neighbours, and to about 0.03 electron. In our tests an imbalance of under 0.2 electron followed the gradient poorly.", "At Sc1, Sc2, Ag1 and Ag3, a coarser mesh of k-points may change the gradient by up to a quarter, or by 0.04 × 10²¹ V/m² where it is small."]}, "run_times": {"this_property": ["r²SCAN single point with electric field gradients, 2 runs (12 atoms): 10 s (360 k-points) and 17 s (750 k-points) on 16 vCPUs (AMD EPYC).", "r²SCAN single point (12 atoms, 360 k-points): 16 s on 16 vCPUs (AMD EPYC).", "Together these used 11 vCPU-minutes."]}}